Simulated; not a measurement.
{"fragment": "I", "formula": "I", "covered_by": "Cl*, 10 in the cell, or 8.0 a nm²", "face": "tetragonal WSi₂(112)", "about": "Part of a network of reactions for the thermal atomic layer deposition of WSi2 on itself. The slab was cut from the crystal at rev-vdW-DF2's lattice (a = 3.226, c = 7.858 Å), and is 8.4 Å thick, with its lowest 57% of atoms held and Si outermost. In rev-vdW-DF2 it had the lowest surface energy of 19 endings of 9 low-index faces that aren't polar, each in its smallest cell, at chemical potentials midway between those of the film's equilibria with its two neighbouring solids. In rev-vdW-DF2's tests of this slab with Cl, CO and an adatom, a finer k-mesh than the energies' moved an energy of adsorption by up to 0.005 eV (0.3%), a wider cell (where the site was the same) by 0.04 eV (2.4%), and more held layers by 0.09 eV (5.5%), where the percentages are of those energies' mean size. Its outer atoms shift off their symmetric places, in patterns that lie within 0.02 eV a cell of one another. The film is taken to be this form of the crystal, though it may grow in another, or be amorphous.", "method": "Plane-wave PAW DFT in our DFT code. rev-vdW-DF2 made the structures and vibrations, from starts that learned potentials proposed, and r²SCAN+rVV10, optB88-vdW and RPBE are single points on those structures. optB88-vdW is close kin to rev-vdW-DF2, so their agreement shows little. RPBE has no dispersion, so it binds large fragments too weakly, to the slab and to each other. A star marks what is adsorbed. Energies are electronic, with no zero-point energy unless they say so. PET-MAD ran with D3 dispersion. The slab is W24Si60, with its lowest 48 atoms held, in a cell of 1.24 nm² by 25 Å, with a dipole correction. Its k-mesh is 2×2 shifted for structures and 3×3 for energies, which are extrapolated from a Gaussian smearing of 0.2 eV. Each energy had a search for lower electronic states. rev-vdW-DF2's also tested for a magnet, and the other methods have spin only where it found one. In a bond or a structure the slab's atoms are marked (s) and the layer's (l), and z is from the slab's highest atom under the layer alone. Atoms count as bonded within 1.22 times the sum of their covalent radii plus 0.1 Å, and hollows of different stacking aren't told apart. Wavenumbers are with the slab held still, so by the reduced mass the stretch of a bond to one of its atoms is too low, by up to about half where that atom is much the lighter. The layer is held still too, so the stretch of a heavy atom's bond to one of its light atoms can be several times too low. The layer's copies are spectators, and whatever the equation names is added to them. Every structure has that same count, which stay whole on the slab but are arranged anew, and its energy is taken against the layer alone, as its own search arranged it, which needn't be the lowest way. What is added can squeeze the spectators into the rest of a small cell, which can cost more than on a wide face at this coverage. Only a metal atom that is added, bare or in a complex, may bond to spectators, and not if one of its ligands is their like. Any other bond to one counts as another species, and so as another step. Whether such a layer would form, or last at a process's temperature, isn't tested here.", "the_layer_alone_in_rev-vdW-DF2": {"copies_by_their_bonds": {"Cl to 1 Si": 9, "Cl to 1 Si and 1 W": 1}, "it_rebuilds_the_face": "It moves atoms of the slab by up to about 1.8 Å."}, "known_errors": ["Against 9 binding energies of H, O and small molecules on Ru, Rh and Ir, derived from measurements, the mean absolute error was 0.33 eV (29% of the mean size) in rev-vdW-DF2, 0.49 (43%) in r²SCAN+rVV10, 0.33 (29%) in optB88-vdW and 0.29 (25%) in RPBE. In rev-vdW-DF2, all of them were too strong. RPBE's error is mostly that of NH₃ and two alkanes, which it binds too weakly or not at all. In rev-vdW-DF2, 7 differences between them of over 0.2 eV (0.61 on average) were 25% off, and 100% had the right sign. So rev-vdW-DF2 missed our pass mark (0.2 eV and 25%, with differences under 50% off and 85% right in sign). Trends between faces are barely tested. No measured case had a halogen, a precursor or a large ligand, or was on Mo or a compound.", "That check is of clean faces. Among spectators only two values were checked, water's binding among O on Ru and CO's barrier to burning among O on Rh (with 0.44 of a layer, against the measured 0.5), and the mean absolute error was 0.18 eV (20% of the mean size) in rev-vdW-DF2, 0.33 (37%) in r²SCAN+rVV10, 0.18 (21%) in optB88-vdW and 0.27 (30%) in RPBE. These are too few for a pass.", "A lower arrangement may exist. A fragment that is no step's reactant has seldom had such a start.", "Of 161 random states and tops on covered faces, a search twice as long from another seed found one lower by over 0.1 eV for 29 (18%), by 1.12 eV at most, and only a higher one for 25. It found one for 1 of the 2 that had none.", "In 14 random cases with no spin in the narrower cells, VASP's r²SCAN+rVV10 gave the saddles' heights over their two ends within 0.008 eV of this program's on average (1.0% of their mean size), and 0.04 eV at worst."], "search": "The learned potential PET-MAD relaxed 118 starts, and then 96 changes to the lowest. Some were set aside, as one of the slab's atoms left its site (2 starts). Another learned potential relaxed the lowest again. DFT relaxed 3 of the proposed structures.", "reaction": "I(g) → I*", "its_energy_eV": {"covered": {"rev-vdW-DF2": -2.24, "r²SCAN+rVV10": -2.3, "optB88-vdW": -2.19, "RPBE": -1.11, "range": "1.19 eV, 61% of their mean size (0.11 eV without RPBE)", "signs": "agree"}, "clean": {"rev-vdW-DF2": -2.75, "r²SCAN+rVV10": -2.84, "optB88-vdW": -2.76, "RPBE": -2.35}}, "rise_from_the_clean_face_eV": {"rev-vdW-DF2": 0.51, "r²SCAN+rVV10": 0.54, "optB88-vdW": 0.57, "RPBE": 1.24, "range": "0.73 eV, 102% of their mean size (0.06 eV without RPBE)", "signs": "agree"}, "in_rev-vdW-DF2": {"bonded": "I to 1 Si and 1 W", "bonded_on_the_clean_face": "I to 1 Si", "bonds_to_the_slab_Å": {"I1–Si(s)": [2.52], "I1–W(s)": [2.98]}, "bader_charge_e": -0.27, "work_function_eV": {"the_layer_alone": 5.82, "with_it": 5.63}, "wavenumbers_cm-1": "56 82 139", "to_the_nearest_spectators_Å": ["I1–Cl(l) 3.36", "I1–Cl(l) 3.80", "I1–Cl(l) 3.83"], "structure_Å": "I1 0.00 0.00 0.55; W(s) 0.66 0.77 -2.26; Si(s) -1.61 -0.32 -1.37; Cl(l) 2.19 2.49 1.09; Cl(l) 0.09 -3.74 1.25; Cl(l) -1.00 3.60 1.41"}, "notes_on_the_results": {"doubts": ["I*, with the layer, moves an atom of the slab by about 1.72 Å, so it doesn't simply lie on the face as that was cut."]}, "run_times": ["a search for a fragment's layers with the learned potential PET-MAD (102 atoms): 2,910 s on 16 vCPUs (AMD EPYC).", "anneals by molecular dynamics, and relaxations with a learned potential, and not DFT (94 atoms): 142 s on one shared H100.", "relaxations with a learned potential, and not DFT, 2 runs (94 to 95 atoms): 1 to 2 s each on one shared H100.", "rev-vdW-DF2 relaxation of a slab in our DFT code, 8 runs (94 to 95 atoms): 66 to 220 s each on 16 vCPUs (AMD EPYC, Intel Xeon).", "rev-vdW-DF2 single point on a slab in our DFT code, with a search for lower electronic states, 3 runs (94 to 95 atoms): 21 to 638 s each on 16 vCPUs (AMD EPYC, Intel Xeon).", "a search for a fragment's poses with the learned potential PET-MAD (85 atoms): 53 s on 16 vCPUs (AMD EPYC).", "a search for a fragment's poses among spectators with the learned potential PET-MAD (95 atoms): 742 s on 16 vCPUs (AMD EPYC).", "r²SCAN+rVV10 single point on a slab in our DFT code, with a search for lower electronic states, 2 runs (94 to 95 atoms): 152 to 234 s each on 16 vCPUs (AMD EPYC, Intel Xeon).", "optB88-vdW single point on a slab in our DFT code, with a search for lower electronic states, 2 runs (94 to 95 atoms): 48 to 65 s each on 16 vCPUs (AMD EPYC, Intel Xeon).", "RPBE single point on a slab in our DFT code, with a search for lower electronic states, 2 runs (94 to 95 atoms): 31 to 53 s each on 16 vCPUs (AMD EPYC).", "rev-vdW-DF2 force constants of an adsorbate by finite differences in our DFT code (95 atoms): 94 s on 16 vCPUs (AMD EPYC)."]}